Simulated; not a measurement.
{"formula": "Sc2Ni2Sn", "space_group": "P4/mbm", "property": "surface energy and work function", "of": {"face": "(1 0 0)", "termination": "Sc, with Ni at 0.32 Å beneath it as cut"}, "method": {"name": "r²SCAN on a slab", "program": "dft", "known_error": "In our r²SCAN tests, work functions were 0.2 eV too low on average and up to 0.7 (37 faces of 16 crystals), and five elements' mean surface energies within 21% of measurement; compounds' are untested."}, "notes": ["The slab has no spin, so any moment that Ni would take up at the face is left out.", "The surface stress is rough: in our test on one face of a metal, it went from 0.8 to 1.9 N/m with the mesh and the thickness.", "The cut breaks 16.8 Sc–Ni (2.67 Å), 16.8 Sc–Sn (3.12 Å) and 8.4 Ni–Sn (2.80 Å) bonds per nm², for the two new faces together.", "The slab is bare and stoichiometric. A learned potential (PET-OMat) chose its cut and starting positions, from which r²SCAN relaxed it. A reconstruction may have been missed, and no other thickness was tried.", "The values leave out spin–orbit coupling."], "caution": "The crystal's structure or ground state is in some doubt; see the notes after the results.", "values": {"surface_energy_J_per_m2": 1.54, "work_function_eV": 3.32, "tensile_surface_stress_averaged_over_directions_N_per_m": 1.0, "outer_atoms_move_out_from_slab_middle_A": {"Sc": -0.17}}, "structure": {"cell": {"a": 7.08, "c": 3.356}, "sites": [["Sc", "4g", 0.1693, 0.6693, 0], ["Ni", "4h", 0.3762, 0.8762, 0.5], ["Sn", "2b", 0, 0, 0.5]], "relaxed_in": "r²SCAN", "starting_structure": "a measured one from the Crystallography Open Database", "slab": {"atoms": 20, "thickness_A": 14.2, "surface_cell": {"a": 3.36, "b": 7.08, "gamma": 90.0}}}, "ground_state": {"method": "r²SCAN", "program": "dft", "energy_above_hull_meV_per_atom": 12, "magnetic_order": "none"}, "notes_on_the_results": {"notes": ["The remaining notes are on the crystal's structure and ground state.", "Learned potentials relaxed some other structures of this formula and put them higher, and DFT didn't calculate them, so one may still be lower."]}, "run_times": {"this_property": ["The learned potential PET-OMat, first guess at the structure, which DFT may not use (10 atoms): 10 s on 4 vCPUs (Intel Xeon).", "The learned potential PET-OMat, screening and relaxations of candidate slabs, 3 runs (at most 112 atoms): from 46 s (1 face) to 2.2 min (10 faces) on 16 vCPUs, summing to 4.1 min.", "r²SCAN relaxation in a fixed cell (50 atoms, 24 k-points, cell with vacuum, 6 steps): 6 s on one H100 GPU.", "r²SCAN relaxation in a fixed cell, 4 runs (cell with vacuum): from 42 s (30 atoms, 44 k-points, 4 steps) to 3.2 min (60 atoms, 22 k-points, 5 steps) on 16 vCPUs (AMD EPYC), summing to 6.2 min.", "r²SCAN single point, 3 runs: from 58 s (10 atoms, 1,360 k-points) to 4.7 min (50 atoms, 48 k-points, cell with vacuum) on 4 vCPUs (Intel Xeon 6975P-C), summing to 7.4 min.", "r²SCAN single point, 6 runs: from 27 s (10 atoms, 1,326 k-points) to 3.1 min (60 atoms, 51 k-points, cell with vacuum) on 16 vCPUs, summing to 8.3 min.", "Together these used 5.5 vCPU-hours and 6 s of an H100.", "These runs were for 5 cuts of its faces together."]}}